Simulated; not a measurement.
{"formula": "Ca2NiPt3Ge4", "space_group": "P-4m2", "property": "plasma frequency and Fermi velocity", "method": {"name": "r²SCAN", "program": "The DFT code and BoltzTraP2 26.3.1", "known_error": "In our tests on 28 metals, its plasma frequencies missed the measured ones by 13% in the median and were mostly too high, most of all in the magnets Fe and FeSn, at 1.7 and 2.6 times the measured."}, "notes": ["BoltzTraP2 interpolated the bands from 288 irreducible k-points. The sums over the Fermi surface are at 300 K, without spin–orbit coupling. The plasma frequency is Drude's, unscreened. All electrons are taken to have one mean free path λ, which isn't calculated. Correlations that make electrons heavier are left out."], "structure": {"cell": {"a": 4.231, "c": 10.193}, "sites": [["Ca", "2g", 0, 0.5, 0.2468], ["Ni", "1a", 0, 0, 0], ["Pt", "1b", 0.5, 0.5, 0], ["Pt", "2g", 0, 0.5, 0.6324], ["Ge", "1c", 0.5, 0.5, 0.5], ["Ge", "1d", 0, 0, 0.5], ["Ge", "2g", 0, 0.5, 0.876]], "relaxed_in": "r²SCAN", "starting_structure": "a calculated one from the Alexandria database"}, "values": {"plasma_frequency_eV": 4.62, "rms_fermi_velocity_1e5_m_per_s": 5.75, "resistivity_times_mean_free_path_1e-16_ohm_m2": 13.6, "lowest_plasma_frequency_eV": 2.06, "highest_plasma_frequency_eV": 5.47, "resistivity_times_mean_free_path_along_best_axis_1e-16_ohm_m2": 9.71, "resistivity_times_mean_free_path_along_worst_axis_1e-16_ohm_m2": 69.5}, "ground_state": {"method": "r²SCAN", "program": "dft", "energy_above_hull_meV_per_atom": 19, "magnetic_order": "none"}, "notes_on_the_results": {"notes": ["The plasma frequency is 5.47 eV in the ab plane and 2.06 along c, with a root mean square of 4.62. On their own k-mesh, these sums have 0.45 states per eV and atom at the Fermi level.", "The resistivity times λ is 9.71 × 10⁻¹⁶ Ω m² in the ab plane and 69.5 along c, with a harmonic mean of 13.6."]}, "run_times": {"this_property": ["r²SCAN single point with band energies (10 atoms, 256 k-points, bands at 50 k-points): 62 s on 4 vCPUs (Intel Xeon).", "r²SCAN single point with band energies, 4 runs (10 atoms, 256 k-points): from 15 s (bands at 126 k-points) to 36 s (bands at 320 k-points) on 16 vCPUs (AMD EPYC), summing to 1.7 min.", "BoltzTraP2, band interpolation and Boltzmann transport, 3 runs (10 atoms): from 6 s (7 bands, 50 irreducible k-points) to 9 s (8 bands, 288 irreducible k-points) on 4 vCPUs (AMD EPYC), summing to 23 s.", "Together these used 32 vCPU-minutes."]}}